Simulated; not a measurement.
{"formula": "Cr4GeSiC2", "space_group": "P-6m2", "property": "optical response and colour of a metal", "method": {"name": "r²SCAN", "program": "dft", "known_error": "In our tests on 21 metals, its reflectance near 633 nm missed the measured one by 4 percentage points in the median, but by 19 to 28 in copper, TiN and AuAl₂, and in an earlier test by 38 in VN."}, "notes": ["The spectrum is that of independent particles, without local fields or spin–orbit coupling. The free electrons' damping isn't calculated, but taken as 0.1 eV. The transitions between bands are smeared by 0.1 eV, and their lifetimes, which would smooth peaks and dips, are left out.", "A reflectance is a flat surface's at normal incidence, and the colour is that of its mirror reflection in daylight. They and ε are means over polarisations. The film is free-standing and has that mean ε, and the sunlight is AM1.5G. The sphere is far smaller than the wavelength, and a value for a range is a mean over photon energy.", "These are the figures of the magnetic order that is given, and can change much with that order. The plasma energy and colour can be far off if the moments are false.", "The lowest plasmon is taken as the first energy at which ε₁ rises through zero with an ε₂ under 2, or under 5 if that zero is sharp. The strongest peak of energy loss can lie far higher. Over 8 eV ε₁ often grazes zero, so the plasmon can be many eV wide, and another zero could have counted. Its energy hasn't been tested against measurement.", "The remaining notes are on the crystal's structure and ground state.", "r²SCAN puts the magnetic metals Cr, Fe and Co too low in energy beside many of their compounds, so one that has been made can seem unstable, most of all where that element is among its competing phases.", "r²SCAN can give a metal moments that are too large, or that the real one lacks, and can choose the wrong order."], "values": {"unscreened_plasma_energy_of_free_electrons_eV": 2.78, "least_unscreened_plasma_energy_over_polarisations_eV": 2.17, "polarisation_of_plasmon_and_onset": "across c", "lowest_plasmon_eV": 21.83, "interband_onset_eV": null, "reflectance_percent": {"450 nm": 46, "550 nm": 48, "633 nm": 51, "650 nm": 52}, "permittivity_at_633_nm": {"ε1": 4.0, "ε2": 20}, "interband_ε2": {"0.5 eV": 40, "0.75 eV": 43, "1 eV": 42, "1.25 eV": 32, "1.5 eV": 24, "2 eV": 20, "3 eV": 15, "5 eV": 13}, "colour_CIELAB": {"L*": 75, "a*": 2, "b*": 2, "C*": 3}, "sunlight_absorbed_by_an_opaque_piece_percent": 47, "daylight_through_a_10_nm_film_percent": 25, "width_of_hyperbolic_range_eV": 0.0, "absorption_of_a_small_sphere_in_water_um2_per_um3": {"400 to 700 nm": 13, "700 to 1350 nm": 4.4}, "mean_interband_ε2_from_800_to_2500_nm": 37}, "structure": {"cell": {"a": 2.96, "c": 11.92}, "sites": [["Cr", "2g", 0, 0, 0.3435], ["Cr", "2h", "1/3", "2/3", 0.1666], ["Ge", "1a", 0, 0, 0], ["Si", "1d", "1/3", "2/3", 0.5], ["C", "2i", "2/3", "1/3", 0.256]], "relaxed_in": "r²SCAN", "starting_structure": "a calculated one from the Open Quantum Materials Database"}, "ground_state": {"method": "r²SCAN", "program": "dft", "energy_above_hull_meV_per_atom": 45, "magnetic_order": "ferrimagnetic"}, "notes_on_the_results": {"notes": ["The free electrons' plasma energy is 2.78 eV (3.0 across c and 2.2 along c). The plasmon is given for light polarised across c, where the crystal conducts best. That polarisation's ε₁ first rises through zero at 0.43 eV, but with an ε₂ of 41 that is too damped to count as a plasmon. The lowest zero that is sharp, or has little loss, is the plasmon at 21.83 eV.", "Up to 8 eV, the mean ε₂ of the transitions between bands has local peaks of 44 at 0.7 eV and 17 at 4.3 eV. For light polarised across c, the ε₂ of the transitions between bands is already over 1 at 0.3 eV, the lowest energy that is looked at, so no onset is given. A clear window, in which it stays under 1 just above the plasmon, is looked for only where the plasmon lies under 5 eV.", "At 633 nm, by axis, ε is 6.5 + 20i across c and −1.0 + 20i along c. Depending on the polarisation, it reflects 50% across c and 55% along c, a contrast of 5 points.", "Between 0.5 and 5 eV, a small sphere of it in water absorbs with its most prominent peak at 3.32 eV, where its cross-section for each volume is 22 μm² per μm³ and ε is 1.9 + 10i for the polarisation that absorbs most. By 5 eV that cross-section has risen further, to 41. The sphere's plasmon needs ε₁ near −3.5 and a small ε₂.", "From 4.85 eV to 5.87 eV, ε₁ is negative for one polarisation and positive for another, and that is the widest of several such stretches. But to count as hyperbolic it has to be larger in size than ε₂ in both, and no such range is 0.05 eV wide. Within that stretch it comes nearest at 5.72 eV, where ε is −3.1 + 12i across c and 2.4 + 14i along c."]}, "run_times": {"this_property": ["r²SCAN single point with independent-particle optics (8 atoms, 1,445 k-points, 94 bands, k·p interpolation between the k-points, spin-polarised): 3.9 min on 4 vCPUs (Intel Xeon)."]}}